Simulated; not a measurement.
{"formula": "SiO2", "space_group": "P4_12_12", "property": "relaxed structure and formation energy", "method": {"name": "r²SCAN", "program": "dft", "known_error": "On oxides and halides in our tests, it missed measured formation enthalpies by 0.07 eV per atom and volumes by 1% on average. Its competing phases and elements may have used any of our builds. Put on one zero, their energies agreed within 0.13 meV per atom in nine of ten, but about one magnetic run in fifty ended in another state."}, "notes": ["The hull is built from a list of measured and predicted phases of these elements, in the same method. Most of those were relaxed by a learned potential and then loosely by DFT, which in a few left the potential's cell as it was.", "The formation energy is relative to diamond Si and O₂ molecules.", "A real form can lie above another if it is made at high pressure or temperature. DFT can also misrank two forms, as r²SCAN puts rutile above anatase, and hcp Co above bcc.", "The gap in r²SCAN is typically 20 to 30% too narrow, by our tests."], "structure": {"cell": {"a": 4.983, "c": 6.921}, "sites": [["Si", "4a", 0.1979, 0.1979, 0], ["O", "8b", 0.1085, 0.7617, 0.4311]], "relaxed_in": "r²SCAN", "before_relaxation": {"source": "a calculated one from the Open Quantum Materials Database", "space_group": "P2_12_12_1", "cell": {"a": 6.876, "b": 6.913, "c": 6.97}, "sites": [["Si", "4a", 0.0065, 0.0495, 0.4669], ["Si", "4a", 0.2134, 0.2335, 0.8013], ["O", "4a", 0.0415, 0.1963, 0.6459], ["O", "4a", 0.0988, 0.6644, 0.205], ["O", "4a", 0.1309, 0.3701, 0.9705], ["O", "4a", 0.217, 0.9713, 0.3935]]}}, "values": {"formation_energy_eV_per_atom": -3.015, "energy_above_hull_meV_per_atom": 7, "cohesive_energy_eV_per_atom": 6.46, "band_gap_eV": 6.34, "gap_is_direct": true, "least_direct_gap_eV": 6.34, "density_g_per_cm3": 2.32, "volume_Å3_per_atom": 14.32, "magnetic_order": "none", "dimensions_of_bonding": 3, "is_polar": false, "nearest_neighbours_Å": {"Si–O": 1.61}, "neighbours": {"Si": "4 O at 1.61 Å [SiO₄ tetrahedron]", "O": "2 Si at 1.61 Å (145° apart)"}, "shortest_distances_of_other_pairs_Å": {"Si–Si": 3.08}, "lowest_mixture_of_other_formulas": [{"formula": "Si6O13", "space_group": "C2/m", "share_of_atoms": 0.745, "formation_energy_eV_per_atom": -2.693, "structure_is_from": "the Materials Project"}, {"formula": "Si5O8", "space_group": "P1", "share_of_atoms": 0.255, "formation_energy_eV_per_atom": -2.453, "structure_is_from": "the Materials Project"}], "energy_above_that_mixture_meV_per_atom": -383}, "measured": ["Measured at 296 K: a = 4.971 Å and c = 6.928 Å (Pluth et al., Journal of Applied Physics, 1985; COD 9009686). The relaxed volume is 0.4% larger. In the measured cell, the relaxed fractional coordinates put every atom within 0.03 Å of its measured place.", "The measured enthalpy of formation is −3.138 eV per atom, at room temperature, taken here to be of the form with space group P4_12_12 (quoted by Friedrich et al., arXiv:1811.08952, 2018).", "The measured bulk modulus is 11.5 ± 0.7 GPa, by x-ray diffraction under pressure, on a single crystal (Downs and Palmer, American Mineralogist, 1994).", "Another published value of the bulk modulus is 16.4 GPa, a Voigt–Reuss–Hill average, at room temperature, from elastic constants by Brillouin scattering, on a single crystal (assessed by Pabst and Gregorová, Ceramics – Silikáty, 2013).", "The measured isotropic shear modulus is 39.1 GPa, a Voigt–Reuss–Hill average, at room temperature, from elastic constants by Brillouin scattering, on a single crystal (assessed by Pabst and Gregorová, Ceramics – Silikáty, 2013).", "The measured isotropic Young's modulus is 65.2 GPa, a Voigt–Reuss–Hill average, at room temperature, from elastic constants by Brillouin scattering, on a single crystal (assessed by Pabst and Gregorová, Ceramics – Silikáty, 2013).", "The measured isotropic Poisson's ratio is −0.164, a Voigt–Reuss–Hill average, at room temperature, from elastic constants by Brillouin scattering, on a single crystal (assessed by Pabst and Gregorová, Ceramics – Silikáty, 2013).", "The measured heat capacity is 14.98 J/(K·mol of atoms), at 298 K (assessed by Robie and Hemingway, U.S. Geological Survey Bulletin 2131, 1995).", "The measured standard entropy is 14.47 J/(K·mol of atoms), at 298 K (assessed by Robie and Hemingway, U.S. Geological Survey Bulletin 2131, 1995).", "The measured highest infrared-active phonon that isn't an LO mode is 1196 cm⁻¹, by infrared spectroscopy, on a powder (quoted by Coh and Vanderbilt, arXiv:0806.3737, 2008).", "The measured electronic permittivity is 2.2, along c (quoted by Donadio et al., arXiv:cond-mat/0308077, 2003).", "The measured electronic permittivity is 2.21, in the basal plane (quoted by Donadio et al., arXiv:cond-mat/0308077, 2003).", "The measured refractive index is 1.484, for light polarised along c (Swanson and Tatge, 1953).", "The measured refractive index is 1.486, for light polarised in the basal plane (Swanson and Tatge, 1953).", "The measured quadrupole coupling of its O atoms is 5.3 MHz, for ¹⁷O (quoted by Maher, thesis, 2012).", "The measured isotropic chemical shift of its O atoms is 40 ppm, relative to liquid water, by ¹⁷O NMR (quoted by Pedone et al., Journal of Chemical Theory and Computation, 2008).", "The measured isotropic chemical shift of its Si atoms is −108.5 ppm, relative to tetramethylsilane, by ²⁹Si NMR (quoted by Pedone et al., Journal of Chemical Theory and Computation, 2008).", "The measured asymmetry of the field gradient of its O atoms is 0.125 (quoted by Maher, thesis, 2012).", "The measured elastic constants are C₁₁ = 59.4 GPa, C₁₂ = 3.8 GPa, C₁₃ = −4.4 GPa, C₃₃ = 42.4 GPa, C₄₄ = 67.2 GPa and C₆₆ = 25.7 GPa, at room temperature, by Brillouin scattering, on a single crystal (quoted by Pabst and Gregorová, Ceramics – Silikáty, 2013).", "A measured enthalpy of formation is usually for about 298 K, and from the elements in their standard states. It includes zero-point motion and the heat that the compound and its elements take up from 0 K, which a calculated formation energy leaves out.", "Measured on SiO2 (amorphous, fused silica): band gap 9.0 eV (298 K).", "Measured: cohesive energy 6.377 eV per atom (α-cristobalite, 0 K).", "Measured: cohesive energy 1855.3 kJ/mol, or 6.4095 eV per atom (α-cristobalite, 298 K, enthalpy of atomisation from thermochemical data).", "Measured: density 2.3 g/cm³ (low cristobalite, 296 K).", "Measured: density 2.26 g/cm³ (cristobalite, X-ray density, phase in fly ash sintered at 1200 C, X-ray diffraction).", "Measured: formation enthalpy -909 kJ/mol (α-cristobalite, 298 K).", "Measured: formation enthalpy -909.5 kJ/mol (α-cristobalite, 298 K).", "Measured on SiO2 (P42/mnm): optical gap 8.75 eV (single crystal, 290 K, optical absorption threshold).", "Measured: volume 14.40 Å³/atom (338 K, diffraction).", "Measured: volume 14.27 Å³/atom (296 K, diffraction).", "Measured: volume 14.11 Å³/atom (10 K, diffraction)."], "notes_on_the_results": {"notes": ["DFT reaches this structure both by itself and after a learned potential has taken the relaxation's first steps. No distortion of lower symmetry was looked for, except any that an order of spins or orbitals brings, so the crystal may be unstable against one.", "The crystal's relaxation began in space group P2_12_12_1 with 24 atoms in the primitive cell, and ended within 0.03 Å of the higher symmetry of space group P4_12_12.", "Through its 4 O, Si shares corners with 4 Si (Si–O–Si 145°).", "The crystal lies 7 meV per atom above another structure of this formula, a measured one (COD 9005017) in space group P3_221. That structure has a formation energy of −3.021 eV per atom and 12.6 Å³ per atom, and is listed with 9 atoms in its primitive cell. On its own mesh of k-points, that structure's gap is 6.6 eV in r²SCAN.", "No moments survive from a start with parallel spins.", "The band gap is direct, at Γ."]}, "run_times": {"relaxation_and_ground_state": ["The learned potential PET-MAD, first guess at the structure, which DFT may not use (24 atoms): 11 s on 4 vCPUs (Intel Xeon).", "r²SCAN single point, 4 runs: from 11 s (12 atoms, 216 k-points) to 44 s (24 atoms, 36 k-points, spin-polarised) on 4 vCPUs (Intel Xeon), summing to 1.9 min.", "r²SCAN relaxation, 4 runs (24 atoms): from 4 s (36 k-points, 2 steps) to 7 s (3×3×3 k-mesh, 10 steps) on 16 vCPUs (AMD EPYC), summing to 23 s.", "r²SCAN relaxation (12 atoms, 64 k-points, 2 steps): 9 s on 4 vCPUs (Intel Xeon).", "r²SCAN single point with band energies, 2 runs (12 atoms, 64 k-points): 9 s (bands at 3 k-points) and 17 s (bands at 58 k-points) on 4 vCPUs (Intel Xeon).", "Together these used 17 vCPU-minutes."]}}